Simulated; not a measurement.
{"formula": "Mg4Te3S", "space_group": "Pmn2_1", "property": "point defect", "of": {"defect": "Tb on Mg's site", "site": ["Mg", "4b", 0.2308, 0.6783, 0.0009]}, "method": {"name": "HSE06 supercell at one k-point, with the atoms held where r²SCAN+rVV10 left them after a search in PBEsol, and corrected for its size, with the 4f electrons of Tb held in the core, as many as Tb³⁺ has", "program": "VASP 6.6.1, with our DFT code for the band gap and the permittivities, and pydefect 0.10.1 for the correction", "known_error": "This sort of defect wasn't checked systematically, but donors' levels deeper than 0.1 eV were 0.3 eV from measured ones on average, and anion vacancies' 0.5 eV; any level at which the 4f shell of Tb gains or loses an electron is missing, and so is any charge that needs one."}, "notes": ["Charges from +1 to −3 were calculated, in a supercell of 48 atoms whose images lie 10.5 Å apart. There, at one mean-value k-point, away from Γ, VASP relaxed 23 defect structures with PBEsol, and then, with r²SCAN+rVV10, the best at each charge that the defect held. A relaxation stops, often at its first step in the second functional, once it is predicted to gain under 4 meV more in the first or 8 meV in the second, and that gain is counted. One that runs out of steps may have up to 50 meV left. The size correction (after Kumagai and Oba) uses a static permittivity of 7.1 to 7.6 by axis. Of three sites it is on the one that is lowest at a charge of +1, by 0.03 and 0.17 eV in PBEsol. Its other charges were started only there, and on another site its levels may differ.", "The 4f electrons of Tb are held in the core, so any band edge, level or trapping that they would bring is left out.", "Only the nearest neighbours are listed, so longer bonds may be left out.", "The remaining notes are on the crystal's structure and ground state.", "The gap in r²SCAN+rVV10 is typically 20 to 30% too narrow, by our tests.", "With spin–orbit coupling a gap in r²SCAN+rVV10 is usually too narrow, so it needn't be nearer the real one than the gap without."], "caution": "Some of these results are doubtful; see the notes after them.", "values": {"host_band_gap_eV": 3.34, "stable_charges": null, "transition_levels": [{"charges": "+1/0", "above_valence_band_eV": null, "below_conduction_band_eV": null}, {"charges": "0/-1", "above_valence_band_eV": null, "below_conduction_band_eV": null}]}, "structure": {"cell": {"a": 8.837, "b": 7.648, "c": 7.172}, "sites": [["Mg", "2a", 0, 0.1335, 0], ["Mg", "2a", 0, 0.8259, 0.4546], ["Mg", "4b", 0.2308, 0.6783, 0.0009], ["Te", "2a", 0, 0.1581, 0.6114], ["Te", "4b", 0.2481, 0.3301, 0.1127], ["S", "2a", 0, 0.8285, 0.1112]], "relaxed_in": "r²SCAN+rVV10", "starting_structure": "a calculated one from the Alexandria database"}, "ground_state": {"method": "r²SCAN+rVV10", "program": "our DFT code", "energy_above_hull_meV_per_atom": 28, "magnetic_order": "none"}, "notes_on_the_results": {"notes": ["VASP then ran HSE06 on four of the defect's structures and on the perfect cell, with the atoms held. Those are the states that were stable in r²SCAN or might become so, and the hybrid hasn't tested any other charge. The valence-band top is the perfect cell's highest level, moved by r²SCAN's step from its k-point to the true top, and the gap of 3.3 eV is HSE06's by our DFT code. These values leave out spin–orbit coupling, which narrows the ground state's gap by 0.18 eV.", "As the Fermi level rises through the gap, the defect's charge seems to go from +1 to 0, then −1. (+1/0) isn't settled: at a charge of 0, the study in r²SCAN, with self-interaction taken out, traps its electron, and the hybrid binds it less than that study does, and by under 0.6 eV if at all, on a structure from that study. Whatever that state's energy, the charges +1 and −1 cross 3.12 eV above the valence-band top and 0.22 eV below the conduction-band bottom, so the donor level is at least that deep. (0/−1) isn't settled: at a charge of 0, the study in r²SCAN, with self-interaction taken out, traps its electron, and the hybrid binds it less than that study does, and by under 0.6 eV if at all, on a structure from that study. The charge of −1 may not be stable at all, since the state at a charge of 0 may lie lower.", "Counting from the valence-band top, the study from r²SCAN+rVV10's energies, in the same gap, has (+1/0) at 2.62 eV. That study's energy at a charge of 0 isn't plain r²SCAN's, whose self-interaction tends to spread a carrier. The trapped electron's energy is taken from its orbital, as calculated in the same structure without that carrier.", "At a charge of +1, it has 1 S at 2.64 Å and 4 Te at 2.96 to 3.49 Å, where Mg had 1 S at 2.47 Å and 3 Te at 2.79 Å, and lies 0.6 Å off the site. At a charge of −1, it has 1 S at 2.64 Å and 3 Te at 2.97 to 3.15 Å, where Mg had 1 S at 2.47 Å and 3 Te at 2.79 Å, and lies 0.5 Å off the site, and 2 Mg atoms have moved 0.7 to 0.9 Å towards the defect's site.", "With self-interaction taken out, the study in r²SCAN traps an electron 0.72 eV from the conduction-band bottom, at a charge of 0. Methods can differ by half an eV or more on such a carrier, even on one structure.", "These further numbers aren't settled. A state at a charge of 0 isn't counted, since a carrier is bound less than in r²SCAN with its self-interaction taken out. If it is counted, then by HSE06's own states, at +1, 0 and −1, (+1/0) lies 0.35 eV below the conduction-band bottom, and (0/−1) lies 0.08 eV below the conduction-band bottom.", "No starting structure put a second electron into the first one's distortion, so a state with two may lie lower than any here, which would deepen its level or add one.", "HSE06 often makes so wide a gap too narrow, by a few tenths of an eV or, in the widest, by over 2 eV, so levels may lie further from one edge or both than is given, and one just inside the true gap may be missed.", "The remaining notes are on the crystal's structure and ground state.", "Learned potentials relaxed some other structures of this formula and put them higher, and DFT didn't calculate them, so one may still be lower."]}, "run_times": {"this_property": ["Our DFT code, r²SCAN single point, 2 runs (16 atoms): 15 s (24 k-points) and 38 s (96 k-points) on 4 vCPUs (AMD EPYC).", "Our DFT code, r²SCAN single point with band energies (16 atoms, 24 k-points, bands at 57 k-points): 16 s on 16 vCPUs (AMD EPYC).", "Our DFT code, r²SCAN single point with band energies, 2 runs (16 atoms): 25 s (24 k-points, bands at 11 k-points) and 28 s (54 k-points, bands at 4 k-points) on 4 vCPUs (AMD EPYC).", "Our DFT code, HSE06 single point with band energies (16 atoms, 3×3×3 k-mesh, bands at 3 k-points): 2.4 min on 16 vCPUs (AMD EPYC).", "Our DFT code, r²SCAN DFPT Γ-point phonons, permittivity and Born charges with their ground state (16 atoms, 24 k-points, further k-points of its own for the field's response): 1.7 min on 16 vCPUs (AMD EPYC).", "pydefect, finite-size charge corrections, 32 runs: 2 to 3 s each on 4 vCPUs, summing to 78 s.", "Its runs, timed or not, include those on the perfect crystal, and the semilocal search for the defect's structures."]}}